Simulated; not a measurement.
{"formula": "CuTa2O6", "space_group": "Pmmm", "property": "relaxed structure and formation energy", "method": {"name": "r²SCAN", "program": "dft", "known_error": "On oxides and halides in our tests, it missed measured formation enthalpies by 0.07 eV per atom and volumes by 1% on average. Its competing phases and elements may have used any of our builds. Put on one zero, their energies agreed within 0.13 meV per atom in nine of ten, but about one magnetic run in fifty ended in another state."}, "notes": ["A learned potential took the relaxation's first steps, and DFT finished it. No distortion of lower symmetry was looked for, except any that an order of spins or orbitals brings, so the crystal may be unstable against one.", "The values with spin–orbit coupling rest on a further run, with no atom moved and the spins started along c. All the others leave it out.", "The hull is built from a list of measured and predicted phases of these elements, in the same method. Most of those were relaxed by a learned potential and then loosely by DFT, which in a few left the potential's cell as it was.", "In our tests the cohesive energies of 22 transition metals missed by 0.4 eV per atom on average, and a compound carries its elements' errors in proportion.", "A label such as Cu1 counts that element's sites, in the structure's order.", "The formation energy is relative to fcc Cu, bcc Ta and O₂ molecules.", "The relaxed crystal is itself among the listed phases, one from the Materials Project.", "r²SCAN can choose the wrong magnetic order, or give one to a crystal that really has none."], "caution": "Some of these results are doubtful; see the notes after them.", "structure": {"cell": {"a": 7.494, "b": 7.509, "c": 7.553}, "sites": [["Cu", "1a", 0, 0, 0], ["Cu", "1b", 0.5, 0, 0], ["Cu", "1c", 0, 0, 0.5], ["Cu", "1h", 0.5, 0.5, 0.5], ["Ta", "8A", 0.2487, 0.255, 0.2501], ["O", "4u", 0, 0.2989, 0.2952], ["O", "4v", 0.5, 0.1811, 0.1875], ["O", "4w", 0.1929, 0, 0.322], ["O", "4x", 0.2966, 0.5, 0.1942], ["O", "4y", 0.186, 0.1843, 0], ["O", "4z", 0.321, 0.3091, 0.5]], "relaxed_in": "r²SCAN", "before_relaxation": {"source": "a calculated one from the Materials Project", "space_group": "Pmmm", "cell": {"a": 7.547, "b": 7.566, "c": 7.608}, "sites": [["Cu", "1a", 0, 0, 0], ["Cu", "1b", 0.5, 0, 0], ["Cu", "1c", 0, 0, 0.5], ["Cu", "1h", 0.5, 0.5, 0.5], ["Ta", "8A", 0.248, 0.2559, 0.2504], ["O", "4u", 0, 0.3021, 0.2961], ["O", "4v", 0.5, 0.1802, 0.1881], ["O", "4w", 0.1913, 0, 0.3206], ["O", "4x", 0.2976, 0.5, 0.1935], ["O", "4y", 0.1851, 0.1877, 0], ["O", "4z", 0.3199, 0.3079, 0.5]]}}, "values": {"formation_energy_eV_per_atom": -2.569, "energy_above_hull_meV_per_atom": 6, "cohesive_energy_eV_per_atom": 6.66, "band_gap_eV": 1.09, "gap_is_direct": false, "least_direct_gap_eV": 1.25, "density_g_per_cm3": 8.15, "volume_Å3_per_atom": 11.81, "magnetic_order": "ferrimagnetic", "kind_of_order_is_decided_in_this_method": true, "net_moment_μB_per_formula_unit": 0.5, "formation_energy_with_spin_orbit_eV_per_atom": -2.565, "band_gap_with_spin_orbit_eV": 1.09, "dimensions_of_bonding": 3, "is_polar": false, "nearest_neighbours_Å": {"Ta–O": 1.92, "Cu–O": 1.96}, "neighbours": {"Cu1": "8 O (4 at 1.96 and 4 at 2.83 Å) [CuO₄ square; 4 more O at 3.16 Å]", "Cu2, Cu3 and Cu4": "8 O (4 at 1.96 to 1.97 and 4 at 2.73 to 2.77 Å) [CuO₄ square, angles 86 to 94°]", "Ta": "6 O at 1.92 to 2.03 Å [TaO₆ octahedron, angles 85 to 95°]", "O1 and O4": "2 Ta at 1.92 Å (147 to 151° apart) and 1 Cu at 2.73 to 2.77 Å", "O2 and O6": "1 Cu at 1.96 Å and 2 Ta at 2.01 to 2.02 Å", "O3 and O5": "2 Cu (1 at 1.96 to 1.97 and 1 at 2.73 to 2.83 Å) and 2 Ta at 2.02 to 2.03 Å"}, "shortest_distances_of_other_pairs_Å": {"Cu–Ta": 3.24, "Ta–Ta": 3.68, "Cu–Cu": 3.75}, "lowest_mixture_of_other_formulas": [{"formula": "Ta2O5", "space_group": "C2/c", "share_of_atoms": 0.778, "formation_energy_eV_per_atom": -3.09, "structure_is_by_analogy": true}, {"formula": "CuO", "space_group": "C2/c", "share_of_atoms": 0.222, "formation_energy_eV_per_atom": -0.771, "structure_is_from": "the Materials Project"}], "energy_above_that_mixture_meV_per_atom": 6}, "measured": ["Measured on CuTa2O6 (phase not stated): band gap 2.4 eV (approximate)."], "notes_on_the_results": {"notes": ["Through its 8 O, Cu1 shares edges with 4 Cu and 8 Ta. Through their 8 O, Cu2 and Cu3 each share edges with 2 Cu and 8 Ta. Through its 8 O, Cu4 shares edges with 8 Ta. Through its 6 O, Ta shares edges with 4 Cu, and corners with 6 Ta (Ta–O–Ta 138 to 151°).", "Another structure of this formula, one from OQMD in space group Pmmm too, lies 4 meV per atom below the crystal, which counts as a tie, and has nearly the same volume.", "The band gap runs from the top of the valence bands at the zone-boundary point k = (0.5, 0.5, 0.5) in the majority spin to the bottom of the conduction bands at the zone-boundary point k = (0, 0, 0.5) in the other. The least direct gap within one spin lies at the zone-boundary point k = (0, 0, 0.5). Here k is in the reciprocal axes of the conventional cell.", "Without a U, the gap in r²SCAN of a compound with moments on an open d shell can be several times too narrow."]}, "run_times": {"relaxation_and_ground_state": ["The learned potential PET-MAD, first guess at the structure, which DFT may not use (36 atoms): 14 s on 4 vCPUs (AMD EPYC).", "r²SCAN single point, 35 runs (spin-polarised): from 10 s (36 atoms, 3×3×3 k-mesh) to 2.2 min (72 atoms, 48 k-points) on 16 vCPUs (AMD EPYC), summing to 23 min.", "r²SCAN single point (36 atoms, 54 k-points, light settings): 24 s on 4 vCPUs (AMD EPYC).", "r²SCAN relaxation (36 atoms, 54 k-points, spin-polarised, 5 steps): 30 s on 16 vCPUs (AMD EPYC).", "r²SCAN single point with band energies, 3 runs (36 atoms, spin-polarised): from 19 s (3×3×3 k-mesh, bands at 16 k-points) to 53 s (96 k-points, bands at 38 k-points) on 16 vCPUs (AMD EPYC), summing to 1.7 min.", "r²SCAN+SOC single point with band energies (36 atoms, 3×3×3 k-mesh, bands at 16 k-points): 60 s on 16 vCPUs (AMD EPYC).", "Together these used 7.1 vCPU-hours."]}}